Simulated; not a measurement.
{"formula": "Mg14CuBi", "space_group": "P-6m2", "property": "optical response and colour of a metal", "method": {"name": "r²SCAN", "program": "dft", "known_error": "In our tests on 21 metals, its reflectance near 633 nm missed the measured one by 4 percentage points in the median, but by 19 to 28 in copper, TiN and AuAl₂, and in an earlier test by 38 in VN."}, "notes": ["The spectrum is that of independent particles, without local fields or spin–orbit coupling. The free electrons' damping isn't calculated, but taken as 0.1 eV. The transitions between bands are smeared by 0.1 eV, and their lifetimes, which would smooth peaks and dips, are left out.", "A reflectance is a flat surface's at normal incidence, and the colour is that of its mirror reflection in daylight. They and ε are means over polarisations. The film is free-standing and has that mean ε, and the sunlight is AM1.5G. The sphere is far smaller than the wavelength, and a value for a range is a mean over photon energy.", "The lowest plasmon is taken as the first energy at which ε₁ rises through zero with an ε₂ under 2, or under 5 if that zero is sharp. The strongest peak of energy loss can lie far higher. Over 8 eV ε₁ often grazes zero, so the plasmon can be many eV wide, and another zero could have counted. Its energy hasn't been tested against measurement."], "caution": "The crystal's structure or ground state is in some doubt; see the notes after the results.", "structure": {"cell": {"a": 6.302, "c": 10.214}, "sites": [["Mg", "2g", 0, 0, 0.2518], ["Mg", "3j", 0.8359, 0.1641, 0], ["Mg", "3k", 0.8326, 0.1674, 0.5], ["Mg", "6n", 0.4985, 0.5015, 0.2359], ["Cu", "1c", "1/3", "2/3", 0], ["Bi", "1d", "1/3", "2/3", 0.5]], "relaxed_in": "r²SCAN", "starting_structure": "a calculated one from the Alexandria database"}, "values": {"unscreened_plasma_energy_of_free_electrons_eV": 4.7, "least_unscreened_plasma_energy_over_polarisations_eV": 4.44, "polarisation_of_plasmon_and_onset": "along c", "lowest_plasmon_eV": 11.36, "interband_onset_eV": null, "reflectance_percent": {"450 nm": 85, "550 nm": 85, "633 nm": 85, "650 nm": 84}, "permittivity_at_633_nm": {"ε1": -31, "ε2": 18}, "interband_ε2": {"0.5 eV": 139, "0.75 eV": 105, "1 eV": 73, "1.25 eV": 53, "1.5 eV": 37, "2 eV": 16, "3 eV": 5.0, "5 eV": 1.1}, "plasmonic_quality_−ε1/ε2_at_633_nm": 1.7, "colour_CIELAB": {"L*": 94, "a*": 0, "b*": 0, "C*": 0}, "sunlight_absorbed_by_an_opaque_piece_percent": 16, "daylight_through_a_10_nm_film_percent": 19, "width_of_hyperbolic_range_eV": 0.0, "absorption_of_a_small_sphere_in_water_um2_per_um3": {"400 to 700 nm": 7.1, "700 to 1350 nm": 1.8}, "mean_interband_ε2_from_800_to_2500_nm": 78}, "ground_state": {"method": "r²SCAN", "program": "dft", "energy_above_hull_meV_per_atom": 79, "magnetic_order": "none"}, "notes_on_the_results": {"notes": ["The free electrons' plasma energy is 4.70 eV (4.4 across c and 5.2 along c). The plasmon is given for light polarised along c, where the crystal conducts best. With the transitions between bands, the lowest plasmon lies at 11.36 eV, where that polarisation's ε₁ rises through zero and ε₂, with the free electrons' part, is 0.14.", "For light polarised along c, the ε₂ of the transitions between bands is already over 1 at 0.3 eV, the lowest energy that is looked at, so no onset is given. A clear window, in which it stays under 1 just above the plasmon, is looked for only where the plasmon lies under 5 eV.", "At 633 nm, depending on the polarisation, it reflects 84% across c and 87% along c, a contrast of 3 points.", "The absorption of a small sphere of it in water has no strong, clear peak between 0.5 and 5 eV, but rises to 275 μm² per μm³ by 5 eV. The sphere's plasmon needs ε₁ near −3.5 and a small ε₂.", "The remaining notes are on the crystal's structure and ground state.", "Learned potentials relaxed some other structures of this formula and put them higher, and DFT didn't calculate them, so one may still be lower."]}, "run_times": {"this_property": ["r²SCAN single point with independent-particle optics (16 atoms, 245 k-points, 192 bands, k·p interpolation between the k-points): 4.0 min on 4 vCPUs (Intel Xeon)."]}}